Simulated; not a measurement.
{"formula": "PrCoC2", "space_group": "Cc", "property": "plasma frequency and Fermi velocity", "method": {"name": "r²SCAN", "program": "Our DFT code and BoltzTraP2 26.3.1", "known_error": "In our tests on 28 metals, its plasma frequencies missed the measured ones by 13% in the median and were mostly too high, most of all in the magnets Fe and FeSn, at 1.7 and 2.6 times the measured."}, "notes": ["BoltzTraP2 interpolated the bands from 709 irreducible k-points. The sums over the Fermi surface are at 300 K, without spin–orbit coupling. The plasma frequency is Drude's, unscreened. All electrons are taken to have one mean free path λ, which isn't calculated. Correlations that make electrons heavier are left out.", "These are the figures of the magnetic order that is given, and can change much with that order.", "The remaining notes are on the crystal's structure and ground state.", "Pr is calculated as trivalent, with its 4f electrons held in the core, so their moment and levels are left out. Its PAW file is pslibrary's, regenerated with an added f projector that was set by agreement with VASP."], "caution": "Some of these results are doubtful; see the notes after them.", "structure": {"cell": {"a": 5.398, "b": 5.404, "c": 7.384, "beta": 102.09}, "sites": [["Pr", "4a", 0, 0.0743, 0], ["Co", "4a", 0.057, 0.4288, 0.6947], ["C", "4a", 0.3304, 0.1794, 0.7729], ["C", "4a", 0.4828, 0.076, 0.9261]], "relaxed_in": "r²SCAN", "starting_structure": "a calculated one from the Materials Project"}, "values": {"plasma_frequency_eV": 0.71, "rms_fermi_velocity_1e5_m_per_s": 1.28, "resistivity_times_mean_free_path_1e-16_ohm_m2": 141, "lowest_plasma_frequency_eV": 0.51, "highest_plasma_frequency_eV": 0.83, "resistivity_times_mean_free_path_along_best_axis_1e-16_ohm_m2": 103, "resistivity_times_mean_free_path_along_worst_axis_1e-16_ohm_m2": 239}, "ground_state": {"method": "r²SCAN", "program": "our DFT code", "energy_above_hull_meV_per_atom": 0, "magnetic_order_without_4f_moments": "antiferromagnetic", "kind_of_order_is_decided_in_this_method": false}, "notes_on_the_results": {"notes": ["The plasma frequency is 0.83 eV at 17° from a, 0.75 along b and 0.51 at 17° from the normal to the ab plane, with a root mean square of 0.71. On their own k-mesh, these sums have 0.15 states per eV and atom at the Fermi level.", "The resistivity times λ is 103 × 10⁻¹⁶ Ω m² at 19° from a, 136 along b and 239 at 19° from the normal to the ab plane, with a harmonic mean of 141.", "In this method it has few carriers, whose number rests on a slight overlap of the bands, so these figures are only rough.", "The remaining notes are on the crystal's structure and ground state.", "The magnetic order is undecided, since the lowest states are too close to rank with confidence. Only some starts reach its moments, and DFT often gives such a metal moments that the real one lacks, so this one's may not be real."]}, "run_times": {"this_property": ["Our DFT code, r²SCAN single point with band energies, 5 runs (16 atoms, 432 k-points, spin-polarised): from 47 s (bands at 108 k-points) to 1.9 min (bands at 709 k-points) on 16 vCPUs (AMD EPYC), summing to 7.1 min.", "BoltzTraP2, band interpolation and Boltzmann transport, 3 runs (16 atoms, 8 bands): from 4 s (108 irreducible k-points) to 6 s (709 irreducible k-points) on 4 vCPUs (AMD EPYC), summing to 15 s.", "Together these used 1.9 vCPU-hours."]}}